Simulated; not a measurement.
{"formula": "RbMg4Bi2As", "space_group": "P4/mmm", "property": "refractive index and optical absorption", "method": {"name": "r²SCAN+rVV10 by independent particles, moved to HSE06's gap, without excitons, local fields, phonons or spin–orbit coupling", "program": "dft", "known_error": "In our test on PbTe, whose gap spin–orbit coupling nearly closes, this method falsely made it a solar cell of 28% efficiency."}, "notes": ["If p, d or f levels of Bi form a band edge, spin–orbit coupling mixes them, which can brighten a weak or forbidden transition, though not one that parity forbids, and can shrink the spread between polarisations.", "The onsets share the error of HSE06's gap. In our tests on 56 compounds of Tl, Pb or Bi, HSE06 without spin–orbit coupling missed the measured gap by 0.5 eV on average, and was usually too wide.", "The remaining notes are on the crystal's structure and ground state.", "The ground state's two gaps alone don't show whether spin–orbit coupling has inverted the bands.", "Without spin–orbit coupling, the gap in r²SCAN+rVV10 of a compound of Pb, Bi or Po can be far wider than the real one, as it is in PbTe and Bi₂Te₃.", "With spin–orbit coupling a gap in r²SCAN+rVV10 is usually too narrow, unless the bands are inverted, so it needn't be nearer the real one than the gap without."], "caution": "Some of these results are doubtful; see the notes after them.", "structure": {"cell": {"a": 4.636, "c": 10.965}, "sites": [["Rb", "1a", 0, 0, 0], ["Mg", "4i", 0, 0.5, 0.3476], ["Bi", "2h", 0.5, 0.5, 0.1953], ["As", "1b", 0, 0, 0.5]], "relaxed_in": "r²SCAN+rVV10", "starting_structure": "a calculated one from the Open Quantum Materials Database"}, "values": {"refractive_index_at_long_wavelengths": 3.03, "electronic_permittivity": 9.19, "refractive_index_at_589_nm": 3.59, "refractive_index_at_589_nm_by_polarisation": {"across c": 3.61, "along c": 3.55}, "birefringence_at_long_wavelengths": 0.105, "birefringence_at_589_nm": 0.059, "abbe_number": null, "onset_of_direct_absorption_at_1_per_μm_eV": 1.19, "onset_above_band_gap_eV": 0.22, "onset_of_direct_absorption_at_10_per_μm_eV": 2.46, "direct_absorption_at_589_nm_per_μm": 5.7, "efficiency_of_an_ideal_solar_cell_0.5_μm_thick_by_direct_absorption_percent": 23.8}, "ground_state": {"method": "r²SCAN+rVV10", "program": "dft", "energy_above_hull_meV_per_atom": 19, "magnetic_order": "none"}, "notes_on_the_results": {"notes": ["Spin–orbit coupling takes much of HSE06's least direct gap, so this spectrum, which lacks it, may be far from the real one.", "Every transition is moved up by 0.16 eV, which makes the least direct gap 1.12 eV, as in HSE06. The band gap in HSE06 is 0.97 eV, and without phonons nothing is absorbed between the two.", "The transition across r²SCAN+rVV10's least direct gap, at Γ, is weak: its Kane energy 2|p|²/m is 0.45 eV, as a mean over polarisations (0.68 across c and 0.00 along c). That is summed over the 2 transitions within about 0.03 eV of the lowest. The first transition at that point whose mean Kane energy is 1 eV or more lies 0.05 eV higher.", "Some polarisation reaches 1 per μm at 1.16 eV, and at 1.54 eV all of them do, a spread of 0.38 eV. By axis, it is first reached at 1.54 eV across c and 1.16 eV along c.", "Up to 8 eV, the mean ε₂, smoothed by 0.1 eV, has a peak of 21 at 3.9 eV.", "Light of 589 nm lies above the direct gap, so the index there is the real part of a complex one, which we haven't tested and which can change fast with the wavelength. The mean index rises by 0.4170 from 656 to 486 nm, for an Abbe number of 6.2, which doesn't count, since the crystal absorbs at or near those wavelengths.", "Sunlight (AM1.5G) offers 49.8 mA/cm² above the band gap of 0.97 eV, of which a film 500 nm thick on a mirror, with no reflection at its front, absorbs 38.3 by direct transitions. With only the radiative loss of a perfect absorber with that gap, a film's efficiency would be 23.8%.", "Spin–orbit coupling, which is left out, narrows the least direct gap by 0.51 eV, and may move the onsets by as much. The absorption at 589 nm could then be much stronger. A solar cell's efficiency could be far from this one.", "Spin–orbit coupling may invert these bands, which would make this spectrum's edge false."]}, "run_times": {"this_property": ["HSE06 single point with band energies (8 atoms, 64 k-points, bands at 2 k-points): 21 s on 16 vCPUs (Intel Xeon).", "r²SCAN+rVV10 single point with independent-particle optics (8 atoms, 128 k-points, 89 bands, k·p interpolation between the k-points): 34 s on 4 vCPUs (AMD EPYC).", "r²SCAN+rVV10 single point with independent-particle optics (8 atoms, 128 k-points, 1 k-point for the optics, 14 empty bands): 12 s on 4 vCPUs (AMD EPYC).", "Together these used 8.7 vCPU-minutes."]}}